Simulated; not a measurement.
{"series": "The antiphase boundary on (1 1 0) in zinc-blende crystals", "what_changes": "the crystal", "about": "These values are gathered from the members' own records, and the series may have further members that aren't given here. A pair of members is compared in the methods that have both. The methods disagree on it if two put it in opposite orders, each by more than any stated margin, and it's otherwise too close to tell if one is within that margin. Signs are counted likewise. A percentage is null where the mean size is within the margin. Agreement between methods doesn't show that they're right.", "quantities": [{"quantity": "the fault's energy, in mJ/m²", "methods_and_checks": ["r²SCAN relaxed a member in the DFT code, with plane waves and PAW, and any other functional is a single point on that structure, scaled to its own volume but for HSE06 and TASK. Boundaries of this sort haven't been checked against measurements."], "members": [{"member": "BeTe", "note": "This boundary is only metastable. In the neutral, unstrained crystal its r²SCAN energy exceeds that of two free faces on its plane.", "r2SCAN": 1906.0, "HSE06": 1918.0, "PBEsol": 1788.0, "LDA": 1853.0}, {"member": "BN", "r2SCAN": 6168.0, "HSE06": 6112.0, "PBEsol": 5817.0, "LDA": 5983.0}, {"member": "BP", "r2SCAN": 567.0, "HSE06": 581.0, "PBEsol": 533.0, "LDA": 550.0}, {"member": "BAs", "r2SCAN": 314.0, "HSE06": 332.0, "PBEsol": 284.0, "LDA": 301.0}, {"member": "AlN", "note": "This boundary is only metastable. In the neutral, unstrained crystal its r²SCAN energy exceeds that of two free faces on its plane.", "r2SCAN": 6444.0, "HSE06": 6199.0, "PBEsol": 5760.0, "LDA": 5990.0}, {"member": "AlP", "r2SCAN": 1168.0, "HSE06": 1116.0, "PBEsol": 1021.0, "LDA": 1039.0}, {"member": "AlAs", "r2SCAN": 978.0, "HSE06": 927.0, "PBEsol": 852.0, "LDA": 886.0}, {"member": "AlSb", "r2SCAN": 444.0, "HSE06": 430.0, "PBEsol": 394.0, "LDA": 413.0}, {"member": "SiC", "r2SCAN": 2264.0, "HSE06": 2180.0, "PBEsol": 2008.0, "LDA": 2073.0}, {"member": "ZnS", "note": "This boundary is only metastable. ", "r2SCAN": 2539.0, "HSE06": 2567.0, "PBEsol": 2320.0, "LDA": 2390.0}, {"member": "ZnSe", "note": "This boundary is only metastable. ", "r2SCAN": 1940.0, "HSE06": 1985.0, "PBEsol": 1755.0, "LDA": 1817.0}, {"member": "ZnTe", "note": "This boundary is only metastable. In the neutral, unstrained crystal its r²SCAN energy exceeds that of two free faces on its plane.", "r2SCAN": 1190.0, "HSE06": 1243.0, "PBEsol": 1084.0, "LDA": 1121.0}, {"member": "GaN", "r2SCAN": 3731.0, "HSE06": 3713.0, "PBEsol": 3329.0, "LDA": 3440.0}, {"member": "GaP", "r2SCAN": 580.0, "HSE06": 590.0, "PBEsol": 501.0, "LDA": 500.0}, {"member": "GaAs", "r2SCAN": 489.0, "HSE06": 498.0, "PBEsol": 421.0, "LDA": 432.0}, {"member": "GaSb", "r2SCAN": 197.0, "HSE06": 213.0, "PBEsol": 172.0, "LDA": 177.0}, {"member": "CdSe", "note": "This boundary is only metastable. In the neutral, unstrained crystal its r²SCAN energy exceeds that of two free faces on its plane.", "r2SCAN": 1442.0, "HSE06": 1456.0, "PBEsol": 1296.0, "LDA": 1338.0}, {"member": "CdTe", "note": "This boundary is only metastable. In the neutral, unstrained crystal its r²SCAN energy exceeds that of two free faces on its plane.", "r2SCAN": 977.0, "HSE06": 1001.0, "PBEsol": 891.0, "LDA": 923.0}, {"member": "InP", "r2SCAN": 474.0, "HSE06": 469.0, "PBEsol": 387.0, "LDA": 381.0}, {"member": "InAs", "note": "In HSE06 the DFT code warned of gap_may_close. That is a numerical caution on a cell with little or no gap, and not a finding.", "r2SCAN": 440.0, "HSE06": 434.0, "PBEsol": 363.0, "LDA": 370.0}, {"member": "InSb", "note": "In HSE06 the DFT code warned of gap_may_close. That is a numerical caution on a cell with little or no gap, and not a finding.", "r2SCAN": 223.0, "HSE06": 227.0, "PBEsol": 188.0, "LDA": 194.0}], "agreement": {"margin": 2.0, "all methods": {"on_each_member's_sign": {"agree": 21, "disagree": 0}, "on_each_pair's_order": {"agree": 204, "disagree": 5, "too_close_to_tell": 1}}, "HSE06 against r2SCAN": {"on_each_member's_sign": {"agree": 21, "disagree": 0}, "on_each_pair's_order": {"agree": 208, "disagree": 1, "too_close_to_tell": 1}, "mean_difference": -13.5, "mean_absolute_difference_as_percent_of_the_mean_size": 2.3, "mean_absolute_difference_in_changes_between_members_as_percent_of_their_mean_size": 3.3}, "PBEsol against r2SCAN": {"on_each_member's_sign": {"agree": 21, "disagree": 0}, "on_each_pair's_order": {"agree": 205, "disagree": 4, "too_close_to_tell": 1}, "mean_difference": -158.0, "mean_absolute_difference_as_percent_of_the_mean_size": 9.6, "mean_absolute_difference_in_changes_between_members_as_percent_of_their_mean_size": 8.7}, "LDA against r2SCAN": {"on_each_member's_sign": {"agree": 21, "disagree": 0}, "on_each_pair's_order": {"agree": 206, "disagree": 3, "too_close_to_tell": 1}, "mean_difference": -110.0, "mean_absolute_difference_as_percent_of_the_mean_size": 6.7, "mean_absolute_difference_in_changes_between_members_as_percent_of_their_mean_size": 5.9}}}, {"quantity": "the narrowing of the gap in the repeated cell, in eV", "methods_and_checks": ["Repeating the fault confines an edge that it doesn't bind, which lessens a narrowing or makes it negative. A lone fault has no such part. r²SCAN relaxed a member in the DFT code, with plane waves and PAW, and any other functional is a single point on that structure, scaled to its own volume but for HSE06 and TASK. Against 12 measured falls of an exciton's energy at stacking faults, HSE06's narrowing had a median error of 23% (0.03 eV). It was within 15% for six of seven faults in 4H-SiC and 78% too large for the (4,1) fault, and 31 to 52% too small in GaN, ZnO and GaAs. Other boundaries' levels weren't checked. Cells half as long again moved five narrowings by 0.02 eV (14%) on average, and more than doubled 3C-SiC's, which is polar."], "members": [{"member": "BeTe", "note": "This boundary is only metastable. In the neutral, unstrained crystal its r²SCAN energy exceeds that of two free faces on its plane.", "HSE06": 2.191, "r2SCAN": 2.302, "TASK": 3.005}, {"member": "BN", "HSE06": 1.282, "r2SCAN": 1.309, "TASK": 1.516}, {"member": "BP", "HSE06": 0.17, "r2SCAN": 0.165, "TASK": 0.169}, {"member": "BAs", "HSE06": 0.328, "r2SCAN": 0.326, "TASK": 0.357}, {"member": "AlN", "note": "This boundary is only metastable. In the neutral, unstrained crystal its r²SCAN energy exceeds that of two free faces on its plane.", "HSE06": 3.353, "r2SCAN": 3.109, "TASK": 3.694}, {"member": "AlP", "HSE06": 0.71, "r2SCAN": 0.719, "TASK": 0.91}, {"member": "AlAs", "HSE06": 0.559, "r2SCAN": 0.582, "TASK": 0.763}, {"member": "AlSb", "HSE06": 0.354, "r2SCAN": 0.371, "TASK": 0.503}, {"member": "SiC", "HSE06": 0.84, "r2SCAN": 0.839, "TASK": 0.968}, {"member": "ZnS", "note": "This boundary is only metastable. ", "HSE06": 1.838, "r2SCAN": 1.648, "TASK": 2.353}, {"member": "ZnSe", "note": "This boundary is only metastable. ", "HSE06": 1.19, "r2SCAN": 1.064, "TASK": 1.686}, {"member": "ZnTe", "note": "This boundary is only metastable. In the neutral, unstrained crystal its r²SCAN energy exceeds that of two free faces on its plane.", "HSE06": 1.087, "r2SCAN": 1.038, "TASK": 1.602}, {"member": "GaN", "HSE06": 0.943, "r2SCAN": 0.761, "TASK": 0.901}, {"member": "GaP", "HSE06": 0.56, "r2SCAN": 0.512, "TASK": 0.578}, {"member": "GaAs", "HSE06": 0.347, "r2SCAN": 0.331, "TASK": 0.435}, {"member": "GaSb", "HSE06": 0.183, "r2SCAN": 0.172, "TASK": 0.214}, {"member": "CdSe", "note": "This boundary is only metastable. In the neutral, unstrained crystal its r²SCAN energy exceeds that of two free faces on its plane.", "HSE06": 1.055, "r2SCAN": 0.939, "TASK": 1.148}, {"member": "CdTe", "note": "This boundary is only metastable. In the neutral, unstrained crystal its r²SCAN energy exceeds that of two free faces on its plane.", "HSE06": 0.677, "r2SCAN": 0.652, "TASK": 0.95}, {"member": "InP", "HSE06": 0.422, "r2SCAN": 0.399, "TASK": 0.541}, {"member": "InAs", "note": "In HSE06 the DFT code warned of gap_may_close. That is a numerical caution on a cell with little or no gap, and not a finding.", "HSE06": 0.308, "r2SCAN": 0.089, "TASK": 0.389}, {"member": "InSb", "note": "In HSE06 the DFT code warned of gap_may_close. That is a numerical caution on a cell with little or no gap, and not a finding.", "HSE06": 0.234, "TASK": 0.283}], "agreement": {"margin": 0.01, "all methods": {"on_each_member's_sign": {"agree": 21, "disagree": 0}, "on_each_pair's_order": {"agree": 197, "disagree": 8, "too_close_to_tell": 5}}, "TASK against HSE06": {"on_each_member's_sign": {"agree": 21, "disagree": 0}, "on_each_pair's_order": {"agree": 201, "disagree": 6, "too_close_to_tell": 3}, "mean_difference": 0.206, "mean_absolute_difference_as_percent_of_the_mean_size": 23.7, "mean_absolute_difference_in_changes_between_members_as_percent_of_their_mean_size": 29.5}, "r2SCAN against HSE06": {"on_each_member's_sign": {"agree": 20, "disagree": 0}, "on_each_pair's_order": {"agree": 183, "disagree": 3, "too_close_to_tell": 4}, "mean_difference": -0.0535, "mean_absolute_difference_as_percent_of_the_mean_size": 7.8, "mean_absolute_difference_in_changes_between_members_as_percent_of_their_mean_size": 13.0}}}]}